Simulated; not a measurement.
{"formula": "Zr8N5", "space_group": "P-4m2", "property": "phonon-limited electrical resistivity", "method": {"name": "Harmonic phonons and their coupling to the electrons by linear response in r²SCAN, without spin–orbit coupling, and then the Boltzmann equation, whose result our own script scales to the converged plasma energy", "program": "dft", "known_error": "In our tests it gave 0.35 to 1.6 times the measured resistivities of 37 compounds, and typically 0.85 times."}, "notes": ["The mesh of phonons stands for a supercell 13 Å wide. The electrons' smearing of 0.4 eV, with which the phonons were calculated, can hide a weak charge-density wave. For the sums over the Fermi surface, the phonons and their coupling were interpolated onto a much denser mesh.", "The resistivity that is given without an axis is the inverse of the conductivity's mean over directions, the mean free path is a mean too, and the plasma energy a root mean square.", "In our tests on 20 superconductors, λ in r²SCAN was typically 1.5 times the value inferred from experiment."], "caution": "Some of these results are doubtful; see the notes after them.", "structure": {"cell": {"a": 4.564, "c": 9.342}, "sites": [["Zr", "2e", 0, 0, 0.2421], ["Zr", "2f", 0.5, 0.5, 0.2561], ["Zr", "2g", 0, 0.5, 0.0135], ["Zr", "2g", 0, 0.5, 0.4858], ["N", "1a", 0, 0, 0], ["N", "1b", 0.5, 0.5, 0], ["N", "1c", 0.5, 0.5, 0.5], ["N", "2g", 0, 0.5, 0.2469]], "relaxed_in": "r²SCAN", "starting_structure": "a calculated one, made by putting other elements into a structure from the Materials Project or the Crystallography Open Database and relaxing it with the learned potential PET-OMat"}, "values": {"resistivity_300K_microohm_cm": 56, "resistivity_by_axis_300K_microohm_cm": {"a": 72, "c": 38}, "resistivity_rise_300K_percent_per_K": 0.42, "resistivity_77K_microohm_cm": 6.0, "resistivity_of_8nm_wire_along_best_of_three_axes_300K_microohm_cm": 51, "current_weighted_mean_free_path_300K_nm": 4.4, "drude_lifetime_300K_fs": 8.8, "electronic_thermal_conductivity_by_wiedemann_franz_300K_W_per_m_K": 13, "plasma_energy_eV": 3.2, "plasma_energy_by_axis_eV": {"a": 2.8, "c": 3.8}, "root_mean_square_fermi_speed_1e6_m_per_s": 0.41, "states_of_both_spins_at_fermi_level_per_eV_per_atom": 0.34, "electron_phonon_coupling_lambda": 0.4, "transport_electron_phonon_coupling": 0.46, "phonon_energy_below_which_half_of_the_transport_coupling_lies_meV": 24, "phonon_energy_below_which_half_of_the_resistivity_at_77K_lies_meV": 18}, "ground_state": {"method": "r²SCAN", "program": "dft", "energy_above_hull_meV_per_atom": 31, "magnetic_order": "none"}, "notes_on_the_results": {"notes": ["The density of states is averaged over much less than 0.1 eV, and a mean over that range differs from it.", "In μΩ cm, the resistivity is 1207 times the transport coupling, λ_tr, over the square of the plasma energy in eV, times 0.86 for how fully 300 K excites the phonons, and times 1.15 for the rest: the current favours the states that scatter least, and the bands change within kT of the Fermi level. The rise with temperature and the value at 77 K are by Ziman's formula, which at 77 K lay 10 to 80% above the full Boltzmann equation in our tests.", "The wire is a square one along c, the best of three directions at right angles, whose walls scatter every electron diffusely. Wires in other directions may differ: in our two tests on cubic metals, they gave up to 7% more in NiAl, and about twice as much in ReO₃.", "The mean free path isn't scaled to the converged plasma energy, and its convergence with the mesh for the Fermi surface wasn't checked. With an eighth of the points on the mesh for the Fermi surface, the resistivity comes out within 1%, and the wire's differs by under 1%. The density of states on the mesh for the Fermi surface is 10% below the converged one, so λ is probably about as much too low. The figure that is given for the states at the Fermi level is the converged one, and not the mesh's. There were 2 runs, in which the phonons' mesh, the k-points and the Fermi surface's mesh stood for supercells of the following widths. At 13, 39 and 103 Å, the Fermi surface wasn't well resolved, and λ was 0.40. The run at 13, 39 and 155 Å gave this result. The phonons' own mesh wasn't refined. At q = (0, 0, 0.5), q = (0.5, 0, 0.5) and q = (0.5, 0.5, 0.5) in the reciprocal axes of the cell that is given, where a distortion would double the primitive cell, the phonons are merely interpolated, so an instability there could be missed."]}, "run_times": {"this_property": ["r²SCAN single point, 2 runs (13 atoms): 9 s (75 k-points) and 30 s (486 k-points) on 4 vCPUs (Intel Xeon).", "r²SCAN relaxation (13 atoms, 192 k-points, 2 steps): 20 s on 4 vCPUs (Intel Xeon 6975P-C).", "r²SCAN DFPT electron–phonon coupling with its ground state, Boltzmann resistivity and Eliashberg equations, 2 runs (13 atoms, 216 k-points, 8-point q-mesh): 76 min (4,096-point fine k- and q-mesh) and 95 min (13,824-point fine k- and q-mesh) on 60 vCPUs (Intel Xeon).", "Together these used 171 vCPU-hours."]}}